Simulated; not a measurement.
{"formula": "C18H18AuN6NaO2S6", "space_group": "P-1", "property": "relaxed structure and formation energy", "method": {"name": "r²SCAN+rVV10", "program": "dft", "known_error": "On molecular and organic crystals with hydrogen in our tests, none with a Hubbard U, it put 14 formation energies 0.1 eV per atom below their measured enthalpies, and made volumes 5% too small, on average. Its competing phases and elements may have used one too. Put on one zero, their energies agreed within 0.13 meV per atom in nine of ten, but about one magnetic run in fifty ended in another state."}, "notes": ["The values with spin–orbit coupling rest on a further run, with no atom moved. All the others leave it out.", "The hull is built from a list of measured and predicted phases of these elements, in the same method. Most of those were relaxed by a learned potential and then loosely by DFT, which in a few left the potential's cell as it was.", "In our tests the cohesive energies of 22 transition metals missed by 0.4 eV per atom on average, and a compound carries its elements' errors in proportion.", "The formation energy leaves out zero-point energy, which matters with so much hydrogen.", "An organic compound can lie far above the hull and still keep, since its bonds change only over high barriers.", "The groups are judged by their atoms' distances, and leave out bonds to metals.", "A label such as C1 counts that element's sites, in the structure's order.", "Our list of phases has no other structure of this formula, so none was compared.", "In our tests on compounds of Rh, Ir, Pd, Pt or Au with oxygen or a halogen, the gap in r²SCAN+rVV10 was typically 30 to 50% narrower than HSE06's, which may itself be too wide."], "values": {"formation_energy_eV_per_atom": -0.125, "energy_above_hull_meV_per_atom": 202, "cohesive_energy_eV_per_atom": 4.72, "band_gap_eV": 1.54, "gap_is_direct": true, "least_direct_gap_eV": 1.54, "density_g_per_cm3": 2.07, "volume_Å3_per_atom": 11.74, "magnetic_order": "none", "formation_energy_with_spin_orbit_eV_per_atom": -0.126, "band_gap_with_spin_orbit_eV": 1.56, "least_direct_gap_with_spin_orbit_eV": 1.56, "covalent_groups_of_non_metals_per_formula_unit": {"C6H2N2S3": 2, "C3H7NO": 2}, "dimensions_of_bonding": 2, "is_polar": false, "nearest_neighbours_Å": {"C–H": 1.08, "C–O": 1.23, "C–N": 1.34, "C–C": 1.38, "N–S": 1.61, "C–S": 1.75, "Na–O": 2.28, "Au–S": 2.32}, "neighbours": {"Na": "2 O at 2.28 Å, 2 N at 2.44 Å and 2 S at 3.11 Å [2 more S at 3.46 Å]", "Au": "4 S (2 at 2.32 and 2 at 2.33 Å) [AuS₄ square]", "C1 and C6": "1 H at 1.08 Å and 2 C at 1.38 to 1.41 Å (C–C–C 119°)", "C2 and C4": "2 C at 1.38 to 1.44 Å (121° apart) and 1 S at 1.75 Å", "C3 and C5": "1 N at 1.35 Å and 2 C at 1.40 to 1.44 Å", "C7": "1 H at 1.10 Å, 1 O at 1.23 Å and 1 N at 1.34 Å (O–C–N 125°)", "C8 and C9": "3 H at 1.09 Å and 1 N at 1.45 Å", "O": "1 C at 1.23 Å and 1 Na at 2.28 Å", "N1": "1 C at 1.35 Å, 1 S at 1.62 Å (C–N–S 106°) and 1 Na at 2.44 Å", "N2": "1 C at 1.35 Å and 1 S at 1.61 Å (C–N–S 107°)", "N3": "3 C (1 at 1.34 and 2 at 1.45 Å)", "H1, H2, H3, H4, H5, H6, H7, H8 and H9": "1 C at 1.08 to 1.10 Å", "S1": "1 C at 1.75 Å and 1 Au at 2.33 Å (C–S–Au 104°)", "S2": "1 C at 1.75 Å, 1 Au at 2.32 Å (C–S–Au 104°) and 1 Na at 3.11 Å", "S3": "2 N at 1.61 and 1.62 Å (101° apart)"}, "shortest_distances_of_other_pairs_Å": {"Na–C": 3.36}, "lowest_mixture_of_other_formulas": [{"formula": "C", "share_of_atoms": 0.314}, {"formula": "NH4CH2O2N", "space_group": "Ibam", "share_of_atoms": 0.211, "formation_energy_eV_per_atom": -0.731, "structure_is_from": "the Materials Project"}, {"formula": "(NH4)2S5", "space_group": "P2_1/c", "share_of_atoms": 0.192, "formation_energy_eV_per_atom": -0.3, "structure_is_from": "the Materials Project"}, {"formula": "(NH4)2S", "space_group": "Fm-3m", "share_of_atoms": 0.141, "formation_energy_eV_per_atom": -0.377, "structure_is_from": "OQMD"}, {"formula": "NaAuS2", "space_group": "P2_1/c", "share_of_atoms": 0.077, "formation_energy_eV_per_atom": -0.612, "structure_is_by_analogy": true}, {"formula": "C3H6N6", "space_group": "P2_1/c", "share_of_atoms": 0.064, "formation_energy_eV_per_atom": -0.23}], "energy_above_that_mixture_meV_per_atom": 202}, "structure": {"cell": {"a": 8.453, "b": 8.46, "c": 9.099, "alpha": 104, "beta": 95.68, "gamma": 101.73}, "sites": [["Na", "1a", 0, 0, 0], ["Au", "1b", 0, 0, 0.5], ["C", "2i", 0.0437, 0.5334, 0.7912], ["C", "2i", 0.0563, 0.3714, 0.7274], ["C", "2i", 0.1465, 0.6268, 0.9288], ["C", "2i", 0.1667, 0.2974, 0.8034], ["C", "2i", 0.2615, 0.5539, 0.0012], ["C", "2i", 0.2701, 0.3882, 0.9371], ["C", "2i", 0.2811, 0.2238, 0.3067], ["C", "2i", 0.4382, 0.7553, 0.7415], ["C", "2i", 0.4998, 0.2987, 0.5229], ["O", "2i", 0.2195, 0.1737, 0.17], ["N", "2i", 0.1565, 0.7876, 0.004], ["N", "2i", 0.3547, 0.6601, 0.1293], ["N", "2i", 0.4405, 0.2558, 0.36], ["H", "2i", 0.04, 0.4103, 0.2651], ["H", "2i", 0.2061, 0.2461, 0.3985], ["H", "2i", 0.3541, 0.3327, 0.9932], ["H", "2i", 0.3523, 0.6333, 0.7174], ["H", "2i", 0.3695, 0.8472, 0.7232], ["H", "2i", 0.3999, 0.3132, 0.5881], ["H", "2i", 0.4045, 0.5854, 0.4424], ["H", "2i", 0.447, 0.8001, 0.4497], ["H", "2i", 0.4992, 0.793, 0.8598], ["S", "2i", 0.0629, 0.7387, 0.4507], ["S", "2i", 0.1724, 0.0866, 0.7334], ["S", "2i", 0.2994, 0.8344, 0.151]], "relaxed_in": "r²SCAN+rVV10", "before_relaxation": {"source": "a measured one from the Crystallography Open Database", "space_group": "P-1", "cell": {"a": 8.469, "b": 8.653, "c": 9.208, "alpha": 106.47, "beta": 95.29, "gamma": 98.94}, "sites": [["Na", "1a", 0, 0, 0], ["Au", "1b", 0, 0, 0.5], ["C", "2i", 0.0488, 0.5316, 0.7906], ["C", "2i", 0.0596, 0.3698, 0.7269], ["C", "2i", 0.1483, 0.6217, 0.9298], ["C", "2i", 0.1662, 0.2934, 0.8025], ["C", "2i", 0.2581, 0.5458, 0.0017], ["C", "2i", 0.2648, 0.3797, 0.9365], ["C", "2i", 0.2815, 0.2167, 0.3046], ["C", "2i", 0.4435, 0.7583, 0.7497], ["C", "2i", 0.4984, 0.2929, 0.5174], ["O", "2i", 0.2194, 0.1698, 0.1695], ["N", "2i", 0.1579, 0.7817, 0.0061], ["N", "2i", 0.3483, 0.6484, 0.1307], ["N", "2i", 0.438, 0.2513, 0.3548], ["H", "2i", 0.0223, 0.4199, 0.2569], ["H", "2i", 0.212, 0.2287, 0.3779], ["H", "2i", 0.3347, 0.3295, 0.9833], ["H", "2i", 0.3753, 0.6525, 0.728], ["H", "2i", 0.379, 0.8368, 0.7373], ["H", "2i", 0.4094, 0.2996, 0.575], ["H", "2i", 0.4285, 0.6032, 0.4504], ["H", "2i", 0.446, 0.7903, 0.4654], ["H", "2i", 0.4977, 0.7918, 0.853], ["S", "2i", 0.0572, 0.7391, 0.4515], ["S", "2i", 0.1719, 0.0829, 0.7284], ["S", "2i", 0.295, 0.8241, 0.1539]]}}, "measured": ["Measured at 100 K: a = 8.469 Å, b = 8.653 Å, c = 9.208 Å, α = 106.47°, β = 95.29° and γ = 98.94° (Bolligarla and Das, CrystEngComm, 2010; COD 7212740). The relaxed volume is 3.5% smaller. In the measured cell, the relaxed fractional coordinates put every atom but H within 0.12 Å of its measured place, and every H within 0.23 Å. A measured place of H is often rough, above all where it was found with X-rays, which hardly see H and put it too near the atom that it is bonded to."], "notes_on_the_results": {"notes": ["DFT reaches this structure both by itself and after a learned potential has taken the relaxation's first steps. No distortion of lower symmetry was looked for, except any that an order of spins or orbitals brings, so the crystal may be unstable against one.", "The strongest bonds, judged by their lengths, form layers, and the shortest contact between those is H–H at 2.67 Å. Between atoms other than H it is C–N at 3.19 Å.", "The formation energy is relative to bcc Na, fcc Au, graphite, O₂ molecules, N₂ molecules, H₂ molecules and orthorhombic S₈.", "No moments survive from a start with parallel spins.", "The band gap is direct, at Γ."]}, "run_times": {"relaxation_and_ground_state": ["The learned potential PET-MAD, first guess at the structure, which DFT may not use (52 atoms): 35 s on 4 vCPUs (AMD EPYC).", "r²SCAN+rVV10 single point, 3 runs (52 atoms, 18 k-points): from 12 s to 22 s (spin-polarised) on 16 vCPUs (AMD EPYC), summing to 53 s.", "r²SCAN+rVV10 relaxation, 4 runs (52 atoms): from 15 s (18 k-points, 2 steps) to 53 s (18 k-points, 16 steps) on 16 vCPUs (AMD EPYC), summing to 2.3 min.", "r²SCAN+rVV10 single point with band energies, 2 runs (52 atoms, 18 k-points): 15 s (bands at 22 k-points) and 31 s (bands at 76 k-points) on 16 vCPUs (AMD EPYC).", "r²SCAN+rVV10+SOC single point with band energies (52 atoms, 18 k-points, bands at 13 k-points): 32 s on 16 vCPUs (AMD EPYC).", "Together these used 74 vCPU-minutes."]}}